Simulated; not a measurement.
{"material": "amorphous Ge₂Nb₂O₉ on monolayer WSe₂", "family": "amorphous insulators on monolayer channels", "design": {"channel": "WSe2", "host": "Ge", "guest": "Nb", "share": 0.5, "nitrogen": 0}, "what": "one periodic stack of amorphous Ge₂Nb₂O₉ and monolayer WSe₂, with two interfaces", "formula": "Nb20W12Ge20H8O94Se24", "method": "A stack is periodic, with one perfect trigonal prismatic sheet of 12 formula units between the two faces of a film of the insulator. The film was melted and quenched alone by the learned potential PET-MAD, with every mass set to 25 u, and four hydrogens on each face, which extra anions balance (two H₂O in an oxide). Restraints kept it within 21 Å, the anions apart, and each hydrogen on an anion near its face. That potential, with D3's dispersion, laid the sheet on the film and set the stack's height. Then r²SCAN+rVV10 relaxed its atoms for up to about eight steps at Γ, and r²SCAN at one other k-point lined up the sheet and the film's middle by the potentials at their atoms. The insulator's edges are medians over 6 cells of the glass alone, which PET-MAD quenched and r²SCAN relaxed. They are from PBE0 with 1/ε∞ of exact exchange, in one snapshot of PET-MAD's zero-point and 300 K vibrations. The sheet is cut from the 2H crystal, as r²SCAN+rVV10 relaxes that. Its edges are the free sheet's in HSE06, each moved as spin–orbit coupling moves r²SCAN's. The code is our DFT code, but for the crystal, the spin–orbit shifts and the glass's ε∞, which are VASP's.", "check_against_measurements": {"summary": "This method failed its check, against 20 barriers for holes by photoemission on MoS₂ and WS₂ of one or more layers. A change of insulator was 1.31 eV off (root mean square), where 0.5 was allowed and predicting no change gives 1.28. The values were 1.0 eV off, and the worst, one each of TiO₂ and ZnO, 2.5 eV. Three changes of channel on silica were 0.95 eV off, against 0.57. Six conduction edges by internal photoemission were from 0.4 eV too low to 1.4 eV too high. These figures are from before hydrogen was tethered to the anions in the melt. The channel's gap, which the barrier for electrons subtracts, is unchecked, as are the density, the permittivity and the bonds.", "properties": {}}, "caveats": ["The barriers rest on the dipoles of the film's faces, which the potential and the assumed amount of hydrogen set, and the standard errors leave that out. The potential feels no long-range field, and nothing keeps a film unpolarised. So a stack's barriers are for the film's middle, between faces whose own can differ by 2 eV. An insulator that is grown on a sheet may meet it quite differently, and its screening of the sheet's gap isn't included.", "A stack has a gap if r²SCAN gives it over 0.3 eV at its one k-point. The others are averaged in, and the mean is unsound if they are the majority.", "By our own rule, a cell is partly crystallised if its cations' strongest Bragg peak is over half a perfect crystal's. Glassy ones have 0.15 to 0.4 of it, and some lie between.", "The hybrid's gaps of these glasses can miss those of real films by about 2 eV either way. Silica's is 9.9 eV against a measured 8.9 (Afanas'ev and Stesmans, 2000).", "The quick quench leaves defects in some films, such as molecules of water, or silicon with under four anions."], "this_stack": {"electron_barrier_ev": -0.201, "hole_barrier_ev": 4.667, "r2scan_gap_at_one_k_point_ev": 0.937}, "mean_of_all_stacks": {"electron_barrier_ev": -0.117, "hole_barrier_ev": 4.583, "percent_with_a_gap": 100.0}, "partly_crystallised": false, "strongest_bragg_peak_of_the_cations": 0.171, "closest_pair_across_without_hydrogen": {"atoms": "Se–O", "angstrom": 2.99}, "hydrogens_on_no_anion": 0, "oxygens_with_two_or_more_hydrogens": 0, "quench_ps": 15.0, "structure_from_learned_potential": {"lattice_angstrom": [[11.424, 0.0, 0.0], [-5.712, 9.894, 0.0], [0.0, 0.0, 27.35]], "sites_fractional": [["W", 0.1741, 0.6542, 0.0556], ["Se", 0.8398, 0.3208, 0.9942], ["Se", 0.8409, 0.3206, 0.1155], ["W", 0.3403, 0.9868, 0.056], ["Se", 0.0077, 0.6544, 0.9948], ["Se", 0.0072, 0.6538, 0.1164], ["W", 0.1743, 0.1535, 0.0554], ["Se", 0.8405, 0.8201, 0.9948], ["Se", 0.8405, 0.8214, 0.1162], ["W", 0.3409, 0.4881, 0.0554], ["Se", 0.0076, 0.1537, 0.9943], ["Se", 0.0062, 0.1541, 0.1146], ["W", 0.5071, 0.8213, 0.0561], ["Se", 0.1753, 0.4885, 0.9943], ["Se", 0.1733, 0.4867, 0.1158], ["W", 0.5075, 0.3203, 0.0554], ["Se", 0.1744, 0.9871, 0.9948], ["Se", 0.174, 0.9878, 0.1166], ["W", 0.6736, 0.6549, 0.0558], ["Se", 0.3402, 0.3202, 0.9952], ["Se", 0.3418, 0.321, 0.1156], ["W", 0.8393, 0.9867, 0.055], ["Se", 0.5076, 0.6556, 0.9954], ["Se", 0.5069, 0.654, 0.1169], ["W", 0.6734, 0.1536, 0.0553], ["Se", 0.341, 0.8209, 0.995], ["Se", 0.3399, 0.8203, 0.117], ["W", 0.841, 0.4875, 0.0554], ["Se", 0.5061, 0.1528, 0.9949], ["Se", 0.5077, 0.1545, 0.1165], ["W", 0.0078, 0.8209, 0.0557], ["Se", 0.6741, 0.4884, 0.9953], ["Se", 0.6739, 0.4874, 0.1162], ["W", 0.0072, 0.3217, 0.0546], ["Se", 0.6727, 0.9866, 0.9945], ["Se", 0.6745, 0.9884, 0.1165], ["O", 0.0851, 0.1924, 0.2967], ["Ge", 0.6537, 0.3228, 0.587], ["Nb", 0.8396, 0.5432, 0.2704], ["O", 0.8581, 0.6582, 0.5341], ["Nb", 0.3419, 0.3197, 0.4884], ["Ge", 0.3832, 0.5095, 0.5872], ["Ge", 0.9746, 0.2029, 0.3383], ["Nb", 0.1102, 0.6184, 0.7562], ["Ge", 0.0311, 0.1625, 0.2359], ["Nb", 0.5147, 0.7698, 0.7849], ["O", 0.5738, 0.4499, 0.4951], ["O", 0.8675, 0.9711, 0.5156], ["O", 0.0365, 0.2391, 0.3969], ["O", 0.1764, 0.9753, 0.3907], ["O", 0.4794, 0.4853, 0.9055], ["O", 0.0883, 0.4894, 0.3996], ["O", 0.7548, 0.1395, 0.7434], ["O", 0.436, 0.0615, 0.3504], ["Nb", 0.7023, 0.773, 0.6696], ["O", 0.9133, 0.2146, 0.4864], ["O", 0.4919, 0.919, 0.5815], ["O", 0.9465, 0.2727, 0.6717], ["O", 0.8275, 0.8383, 0.7189], ["O", 0.5937, 0.8588, 0.5028], ["Ge", 0.9256, 0.7586, 0.5861], ["O", 0.0895, 0.7201, 0.4227], ["O", 0.358, 0.7156, 0.6449], ["O", 0.7295, 0.0174, 0.4292], ["O", 0.5486, 0.3341, 0.3786], ["O", 0.7029, 0.2027, 0.3732], ["O", 0.1967, 0.9661, 0.2793], ["O", 0.7804, 0.4136, 0.4393], ["O", 0.7776, 0.3775, 0.6981], ["O", 0.4736, 0.8992, 0.7358], ["Ge", 0.4467, 0.4125, 0.3725], ["Ge", 0.1055, 0.8075, 0.3064], ["Nb", 0.5157, 0.7208, 0.3306], ["O", 0.583, 0.0846, 0.663], ["O", 0.5425, 0.3282, 0.728], ["O", 0.1091, 0.9497, 0.6829], ["O", 0.3754, 0.1927, 0.4528], ["O", 0.4986, 0.1224, 0.8159], ["O", 0.0506, 0.8896, 0.4776], ["O", 0.1746, 0.2839, 0.2047], ["Ge", 0.5444, 0.2899, 0.8275], ["O", 0.6493, 0.138, 0.2744], ["O", 0.9275, 0.9453, 0.4078], ["O", 0.8214, 0.3906, 0.2335], ["O", 0.2288, 0.4553, 0.6256], ["O", 0.1722, 0.1602, 0.5068], ["O", 0.9362, 0.6144, 0.7449], ["O", 0.4211, 0.9571, 0.497], ["O", 0.812, 0.6645, 0.4358], ["Ge", 0.0338, 0.9995, 0.517], ["O", 0.6652, 0.7739, 0.3738], ["Nb", 0.2092, 0.6726, 0.3956], ["O", 0.3238, 0.7143, 0.4528], ["O", 0.5039, 0.6199, 0.8177], ["Nb", 0.1479, 0.6453, 0.6151], ["O", 0.7651, 0.3964, 0.5364], ["Nb", 0.7484, 0.4941, 0.739], ["O", 0.6681, 0.5751, 0.7051], ["O", 0.7281, 0.5906, 0.2476], ["O", 0.7694, 0.271, 0.6074], ["Ge", 0.4067, 0.4632, 0.8475], ["O", 0.8702, 0.1544, 0.8394], ["O", 0.7994, 0.4736, 0.3349], ["O", 0.1179, 0.1845, 0.6591], ["Ge", 0.7131, 0.3593, 0.3818], ["O", 0.0011, 0.0004, 0.2194], ["O", 0.5274, 0.6978, 0.7176], ["O", 0.3066, 0.252, 0.3558], ["O", 0.5038, 0.5386, 0.3307], ["O", 0.2397, 0.4239, 0.8535], ["Ge", 0.285, 0.0279, 0.6769], ["O", 0.0274, 0.7116, 0.6203], ["Ge", 0.4781, 0.9035, 0.6478], ["O", 0.62, 0.8753, 0.6534], ["Nb", 0.3413, 0.5794, 0.6946], ["O", 0.4031, 0.4373, 0.4307], ["Nb", 0.8998, 0.324, 0.5437], ["O", 0.2085, 0.7985, 0.784], ["Nb", 0.4753, 0.3749, 0.6775], ["O", 0.5397, 0.7187, 0.2616], ["O", 0.9966, 0.2457, 0.5745], ["O", 0.6095, 0.412, 0.6249], ["O", 0.7792, 0.7201, 0.6186], ["O", 0.3603, 0.196, 0.6552], ["O", 0.0089, 0.4571, 0.4981], ["O", 0.826, 0.044, 0.3345], ["O", 0.0578, 0.487, 0.7975], ["O", 0.0364, 0.9306, 0.5745], ["O", 0.5498, 0.9058, 0.3342], ["O", 0.5778, 0.3119, 0.8915], ["O", 0.2118, 0.3914, 0.4817], ["O", 0.4405, 0.8433, 0.8265], ["O", 0.7057, 0.1234, 0.5266], ["Ge", 0.5304, 0.0557, 0.5426], ["O", 0.9324, 0.3161, 0.3104], ["O", 0.019, 0.6851, 0.2599], ["O", 0.5064, 0.1851, 0.5634], ["Ge", 0.8274, 0.072, 0.7832], ["O", 0.1426, 0.5728, 0.6893], ["Nb", 0.406, 0.7795, 0.5137], ["Ge", 0.7519, 0.0138, 0.4923], ["Nb", 0.9825, 0.8121, 0.4152], ["O", 0.37, 0.37, 0.5569], ["O", 0.317, 0.9086, 0.6495], ["O", 0.4075, 0.6275, 0.5443], ["Ge", 0.0742, 0.2923, 0.6313], ["O", 0.3479, 0.6445, 0.3586], ["Nb", 0.7518, 0.5277, 0.4857], ["Ge", 0.7835, 0.9408, 0.387], ["Ge", 0.8191, 0.2507, 0.2606], ["Ge", 0.589, 0.0731, 0.3334], ["O", 0.3096, 0.6296, 0.7576], ["O", 0.8645, 0.9704, 0.6438], ["Nb", 0.9885, 0.0168, 0.6912], ["Nb", 0.3375, 0.1225, 0.3874], ["O", 0.9697, 0.0908, 0.7525], ["O", 0.416, 0.3288, 0.8194], ["O", 0.8848, 0.1721, 0.2228], ["O", 0.2393, 0.7199, 0.558], ["Nb", 0.0592, 0.3583, 0.4508], ["O", 0.3379, 0.0468, 0.7376], ["Nb", 0.389, 0.9522, 0.7808], ["O", 0.2127, 0.7631, 0.3357], ["O", 0.0207, 0.4801, 0.5916], ["O", 0.4879, 0.5614, 0.6389], ["O", 0.6982, 0.423, 0.8033], ["O", 0.698, 0.9047, 0.7926], ["O", 0.968, 0.774, 0.3438], ["O", 0.3452, 0.417, 0.7087], ["Nb", 0.761, 0.2131, 0.6814], ["H", 0.9119, 0.9306, 0.229], ["H", 0.2444, 0.3322, 0.2287], ["H", 0.1361, 0.9796, 0.2581], ["H", 0.5752, 0.6621, 0.2502], ["H", 0.948, 0.2437, 0.8354], ["H", 0.527, 0.4345, 0.9072], ["H", 0.206, 0.4608, 0.8288], ["H", 0.6587, 0.3099, 0.8999]]}, "structure_after_r2scan": {"lattice_angstrom": [[11.424, 0.0, 0.0], [-5.712, 9.894, 0.0], [0.0, 0.0, 27.35]], "sites_fractional": [["W", 0.1774, 0.6571, 0.0568], ["Se", 0.843, 0.3237, 0.9954], ["Se", 0.8447, 0.3241, 0.1175], ["W", 0.3435, 0.9896, 0.0574], ["Se", 0.0106, 0.6576, 0.996], ["Se", 0.0104, 0.6563, 0.1182], ["W", 0.1775, 0.1561, 0.0573], ["Se", 0.8436, 0.823, 0.9963], ["Se", 0.8442, 0.8245, 0.1187], ["W", 0.344, 0.4903, 0.057], ["Se", 0.0107, 0.1564, 0.9958], ["Se", 0.0094, 0.1578, 0.1163], ["W", 0.5106, 0.824, 0.0576], ["Se", 0.1787, 0.4914, 0.9953], ["Se", 0.177, 0.4909, 0.1176], ["W", 0.5115, 0.3236, 0.057], ["Se", 0.1772, 0.9897, 0.9962], ["Se", 0.1777, 0.9901, 0.1187], ["W", 0.6772, 0.6573, 0.0576], ["Se", 0.343, 0.3218, 0.9966], ["Se", 0.3459, 0.3237, 0.1177], ["W", 0.8425, 0.9895, 0.0569], ["Se", 0.511, 0.6583, 0.9966], ["Se", 0.5099, 0.6565, 0.1186], ["W", 0.6776, 0.1565, 0.057], ["Se", 0.3445, 0.824, 0.9961], ["Se", 0.3431, 0.8229, 0.1185], ["W", 0.8438, 0.4905, 0.0569], ["Se", 0.5102, 0.1556, 0.9964], ["Se", 0.5113, 0.157, 0.1183], ["W", 0.0107, 0.8238, 0.0575], ["Se", 0.6774, 0.4916, 0.9962], ["Se", 0.6776, 0.49, 0.1184], ["W", 0.011, 0.3252, 0.0562], ["Se", 0.6764, 0.9894, 0.9959], ["Se", 0.6772, 0.9905, 0.1185], ["O", 0.0972, 0.2174, 0.2958], ["Ge", 0.6522, 0.3189, 0.5874], ["Nb", 0.8299, 0.5423, 0.2711], ["O", 0.8551, 0.6543, 0.5344], ["Nb", 0.3403, 0.3157, 0.4886], ["Ge", 0.3823, 0.5072, 0.5863], ["Ge", 0.9791, 0.2092, 0.3375], ["Nb", 0.11, 0.6248, 0.7542], ["Ge", 0.0405, 0.1806, 0.2348], ["Nb", 0.5116, 0.7696, 0.7847], ["O", 0.5677, 0.446, 0.4949], ["O", 0.864, 0.9661, 0.5164], ["O", 0.0381, 0.2397, 0.3971], ["O", 0.175, 0.9715, 0.3927], ["O", 0.4603, 0.4816, 0.9036], ["O", 0.0899, 0.4881, 0.3998], ["O", 0.7561, 0.1348, 0.7424], ["O", 0.4343, 0.051, 0.3532], ["Nb", 0.7023, 0.7721, 0.6692], ["O", 0.9129, 0.2095, 0.4861], ["O", 0.4943, 0.9179, 0.5808], ["O", 0.948, 0.2749, 0.6712], ["O", 0.8288, 0.8345, 0.7179], ["O", 0.5939, 0.8601, 0.5014], ["Ge", 0.9251, 0.7564, 0.5858], ["O", 0.0916, 0.7203, 0.4228], ["O", 0.3598, 0.7147, 0.6438], ["O", 0.73, 0.0125, 0.4274], ["O", 0.5466, 0.3287, 0.3794], ["O", 0.702, 0.1998, 0.3754], ["O", 0.1955, 0.9685, 0.2836], ["O", 0.7772, 0.41, 0.4403], ["O", 0.7774, 0.3753, 0.6991], ["O", 0.4724, 0.8987, 0.7355], ["Ge", 0.443, 0.4046, 0.3726], ["Ge", 0.0981, 0.806, 0.3062], ["Nb", 0.5213, 0.7205, 0.3299], ["O", 0.5825, 0.0846, 0.6628], ["O", 0.5422, 0.327, 0.7268], ["O", 0.1111, 0.9487, 0.6817], ["O", 0.3746, 0.1896, 0.4537], ["O", 0.5027, 0.1265, 0.8141], ["O", 0.0496, 0.8836, 0.4797], ["O", 0.1775, 0.3099, 0.2037], ["Ge", 0.5432, 0.2922, 0.8274], ["O", 0.6474, 0.139, 0.2763], ["O", 0.93, 0.945, 0.4112], ["O", 0.8133, 0.3904, 0.2351], ["O", 0.227, 0.4553, 0.6238], ["O", 0.1679, 0.1575, 0.5063], ["O", 0.934, 0.6166, 0.7431], ["O", 0.4171, 0.9534, 0.497], ["O", 0.8086, 0.6599, 0.4368], ["Ge", 0.0312, 0.9963, 0.5169], ["O", 0.6769, 0.7737, 0.3701], ["Nb", 0.2091, 0.6707, 0.3941], ["O", 0.3227, 0.7117, 0.4526], ["O", 0.4941, 0.6167, 0.8163], ["Nb", 0.146, 0.6399, 0.6143], ["O", 0.7621, 0.3923, 0.5364], ["Nb", 0.7476, 0.4947, 0.7386], ["O", 0.6636, 0.5727, 0.7043], ["O", 0.7117, 0.5841, 0.2513], ["O", 0.7678, 0.2666, 0.6073], ["Ge", 0.3957, 0.4565, 0.8448], ["O", 0.8699, 0.1461, 0.8391], ["O", 0.7982, 0.4744, 0.3363], ["O", 0.1165, 0.1823, 0.6579], ["Ge", 0.7127, 0.357, 0.3821], ["O", 0.0226, 0.0209, 0.2239], ["O", 0.5265, 0.6971, 0.7165], ["O", 0.3049, 0.2439, 0.3555], ["O", 0.4995, 0.5353, 0.3331], ["O", 0.225, 0.4062, 0.8432], ["Ge", 0.2876, 0.0287, 0.6759], ["O", 0.028, 0.709, 0.6191], ["Ge", 0.479, 0.9035, 0.6469], ["O", 0.6222, 0.8786, 0.654], ["Nb", 0.3422, 0.5808, 0.694], ["O", 0.3933, 0.4282, 0.4302], ["Nb", 0.8964, 0.3185, 0.543], ["O", 0.2085, 0.8024, 0.7825], ["Nb", 0.4749, 0.3752, 0.677], ["O", 0.5378, 0.7111, 0.2616], ["O", 0.9944, 0.2419, 0.5739], ["O", 0.6102, 0.4114, 0.6243], ["O", 0.7791, 0.7166, 0.6189], ["O", 0.36, 0.1962, 0.6538], ["O", 0.0033, 0.4519, 0.4971], ["O", 0.8373, 0.046, 0.3337], ["O", 0.0579, 0.4953, 0.7958], ["O", 0.0342, 0.9288, 0.575], ["O", 0.5612, 0.9074, 0.3351], ["O", 0.5663, 0.3129, 0.8912], ["O", 0.2111, 0.391, 0.4838], ["O", 0.4402, 0.8456, 0.8261], ["O", 0.7046, 0.1221, 0.525], ["Ge", 0.5295, 0.053, 0.5416], ["O", 0.9256, 0.3171, 0.3127], ["O", 0.0064, 0.6888, 0.2593], ["O", 0.5053, 0.1817, 0.5633], ["Ge", 0.8284, 0.0673, 0.7826], ["O", 0.1418, 0.5744, 0.6877], ["Nb", 0.4066, 0.7769, 0.5126], ["Ge", 0.7547, 0.014, 0.4905], ["Nb", 0.9809, 0.8073, 0.4167], ["O", 0.3659, 0.3643, 0.5579], ["O", 0.3187, 0.9088, 0.6486], ["O", 0.4118, 0.6257, 0.5429], ["Ge", 0.0731, 0.2909, 0.6305], ["O", 0.3536, 0.6542, 0.3586], ["Nb", 0.7471, 0.5234, 0.4861], ["Ge", 0.7906, 0.9409, 0.3854], ["Ge", 0.8168, 0.2525, 0.2613], ["Ge", 0.5903, 0.071, 0.3348], ["O", 0.3087, 0.6325, 0.7562], ["O", 0.8629, 0.9674, 0.6433], ["Nb", 0.9889, 0.0139, 0.6903], ["Nb", 0.3363, 0.1166, 0.3882], ["O", 0.9707, 0.0874, 0.7513], ["O", 0.4154, 0.3295, 0.8156], ["O", 0.8858, 0.1769, 0.224], ["O", 0.2397, 0.7139, 0.5576], ["Nb", 0.0603, 0.3568, 0.4509], ["O", 0.3414, 0.0492, 0.7363], ["Nb", 0.3909, 0.955, 0.7808], ["O", 0.2003, 0.7514, 0.3338], ["O", 0.0169, 0.4752, 0.5905], ["O", 0.4876, 0.5608, 0.6379], ["O", 0.6973, 0.4252, 0.8025], ["O", 0.697, 0.9, 0.7907], ["O", 0.9648, 0.7743, 0.346], ["O", 0.3429, 0.4164, 0.7073], ["Nb", 0.761, 0.2117, 0.6814], ["H", 0.9425, 0.96, 0.2055], ["H", 0.2462, 0.3656, 0.2272], ["H", 0.1392, 0.9872, 0.2618], ["H", 0.5888, 0.6689, 0.25], ["H", 0.959, 0.2258, 0.8388], ["H", 0.507, 0.4306, 0.9085], ["H", 0.2002, 0.461, 0.8233], ["H", 0.6312, 0.2912, 0.9046]]}, "definitions": "The barrier for holes is the channel's valence edge less the insulator's, and that for electrons is the insulator's conduction edge less the channel's. By our own rule, the glass's valence edge passes over one filled level for every 20 anions, which in oxides usually puts it 0.2 to 0.7 eV under the highest, and with nitrogen can put it further. Its conduction edge passes over up to as many empty levels that are spread over fewer than ten atoms.", "run_times": ["r²SCAN and HSE06 on the channel in our DFT code, 2 runs (3 to 12 atoms): 24 to 45 s each on 16 vCPUs (AMD EPYC, Intel Xeon).", "melt, quench and vibrations of the glass with PET-MAD, 6 runs (104 atoms): 2,745 to 3,048 s each on 4 vCPUs (AMD EPYC).", "r²SCAN relaxation of the glass in our DFT code, 6 runs (104 atoms): 294 to 513 s each on 16 vCPUs (AMD EPYC, Intel Xeon).", "levels of the glass in our DFT code, once with HSE06 and twice with dielectric-dependent PBE0, 6 runs (104 atoms): 344 to 801 s each on 16 vCPUs (AMD EPYC).", "melt and quench of the film with PET-MAD, 16 runs (142 atoms): 1,594 to 2,829 s each on 4 vCPUs (AMD EPYC).", "relaxation of the sheet on the film with PET-MAD and D3, 16 runs (178 atoms): 374 to 733 s each on 4 vCPUs (AMD EPYC).", "r²SCAN+rVV10 relaxation of the stack in our DFT code, 16 runs (178 atoms): 95 to 278 s each on 16 vCPUs (AMD EPYC, Intel Xeon)."]}